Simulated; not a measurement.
{"formula": "CsLi2Cl3", "space_group": "Pbcn", "property": "band gap", "method": {"name": "HSE06, without phonons or spin–orbit coupling, but for the values that name the coupling", "program": "dft"}, "structure": {"cell": {"a": 12.282, "b": 7.302, "c": 6.75}, "sites": [["Cs", "4c", 0, 0.1893, 0.25], ["Li", "8d", 0.1864, 0.3526, 0.7378], ["Cl", "4c", 0, 0.6786, 0.25], ["Cl", "8d", 0.2436, 0.0992, 0.5557]], "relaxed_in": "r²SCAN+rVV10", "starting_structure": "a calculated one from the Materials Project"}, "values": {"band_gap_eV": 6.89, "gap_type": "direct", "valence_top_at": "Γ", "conduction_bottom_at": "Γ", "least_direct_gap_eV": 6.89, "band_gap_with_spin_orbit_eV": 6.88}, "ground_state": {"method": "r²SCAN+rVV10", "program": "dft", "energy_above_hull_meV_per_atom": 1, "band_gap_eV": 6.2, "magnetic_order": "none"}, "notes_on_the_results": {"notes": ["The gap with spin–orbit coupling is HSE06's, less the 0.01 eV that the coupling takes from the gap in r²SCAN on this structure."], "on_the_method": {"known_error": "In our tests on 19 halides to which it gave over 6 eV, HSE06 was 2 eV narrower than the measured gap on average."}}, "run_times": {"this_property": ["HSE06 single point with band energies (24 atoms, 8 k-points, bands at 5 k-points): 25 s on 16 vCPUs (AMD EPYC).", "r²SCAN single point (24 atoms, 18 k-points): 12 s on 4 vCPUs (AMD EPYC).", "r²SCAN single point (24 atoms, 64 k-points): 17 s on 16 vCPUs (AMD EPYC).", "r²SCAN single point with band energies (24 atoms, 18 k-points, bands at 54 k-points): 17 s on 16 vCPUs (AMD EPYC).", "r²SCAN single point with band energies (24 atoms, 18 k-points, bands at 4 k-points): 19 s on 4 vCPUs (AMD EPYC).", "r²SCAN+SOC single point with band energies (24 atoms, 18 k-points, with a search for the band edges over many further k-points): 24 s on 16 vCPUs (AMD EPYC).", "Together these used 24 vCPU-minutes.", "Of these, the runs added for a study of the band edges with spin–orbit coupling (methods run: r²SCAN, r²SCAN+SOC) used 18 vCPU-minutes.", "A calculation may also rest on runs that weren't added for it."]}}